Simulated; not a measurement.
{"formula": "Ag2CdSnTe2Se2", "space_group": "Fmm2", "property": "quasiparticle band gap", "method": {"name": "G₀W₀ from HSE06 with the DFT code's correction for the incomplete basis, without phonons or spin–orbit coupling", "program": "The DFT code, with the basis correction from", "known_error": "In our tests on 27 compounds of Ag, G₀W₀ from HSE06 with the basis correction and the self-energy's diagonal alone missed 14 measured band gaps by 0.3 eV on average (by 11% in the median) and by 0.8 at worst, and was too wide in 13 and too narrow in 1. It lay from 0.01 eV above to 1.25 eV above the 13 measured optical gaps, which excitons can lower, and differed from them by 20% in the median. Spin–orbit coupling was included in 1 of those tests."}, "notes": ["Spin–orbit coupling on Sn and Te can narrow the gap by tenths of an eV or more where their p or d states form a band edge, above all a degenerate one.", "Coordinates of k are in the reciprocal axes of the conventional cell.", "The remaining notes are on the crystal's structure and ground state.", "r²SCAN+rVV10 puts Cu's and Ag's filled d levels too high, so such a compound's gap is typically 0.6 to 1.1 eV too narrow, and can close."], "caution": "Some of these results are doubtful; see the notes after them.", "structure": {"cell": {"a": 8.651, "b": 8.917, "c": 12.577}, "sites": [["Ag", "8b", 0.25, 0.25, 0], ["Cd", "4a", 0, 0, 0.227], ["Sn", "4a", 0, 0, 0.733], ["Te", "8c", 0, 0.2483, 0.8635], ["Se", "8d", 0.2396, 0, 0.6099]], "relaxed_in": "r²SCAN+rVV10", "starting_structure": "a calculated one from the Open Quantum Materials Database"}, "values": {"band_gap_eV": 0.71, "gap_type": "direct, or nearly so", "valence_top_at": "Γ", "conduction_bottom_at": "Γ", "least_direct_gap_eV": 0.71, "numerical_error_eV": 0.26, "quasiparticle_weight_at_valence_top": 0.74, "quasiparticle_weight_at_conduction_bottom": 0.76, "gap_between_the_same_states_in_HSE06_eV": 0.41, "gap_between_the_same_states_with_bare_exchange_eV": 5.3, "band_gap_with_spin_orbit_eV": null}, "ground_state": {"method": "r²SCAN+rVV10", "program": "dft", "energy_above_hull_meV_per_atom": 49, "band_gap_eV": 0.0, "band_gap_with_spin_orbit_eV": 0.0, "magnetic_order": "none"}, "notes_on_the_results": {"notes": ["Other k-points, in another valley or along a flat band, lie so near an edge in energy that whether the gap is direct is too close to tell. Taken at face value, the valence band is 0.05 eV lower at a point near k = (0, 0.4, 0) than at Γ.", "On 64 k-points, with the screening and the empty bands cut off at 100 eV, G₀W₀'s gap is an unconverged 0.52 eV between the final edge states. Extrapolating the mesh, from 32 and 64 points, changes that by +0.06 eV. The DFT code's own correction for the incomplete basis, taken from two further runs on that finer mesh, one without it and one with it and with the program's own choice of bands and screening cutoff, changes it by +0.13 eV. The numerical error is about ±0.26 eV, mostly from the basis. The basis's share of that error isn't measured for this crystal, but is taken as 40% of the correction, and at least 0.25 eV.", "The compact d levels of Ag converge very slowly with the basis in GW, so where they form a band edge, the gap rests on the DFT code's correction for that basis, and may be off by a few tenths of an eV.", "The gap with spin–orbit coupling isn't given. The coupling's effect is taken from r²SCAN's band edges, and without a hybrid the crystal has hardly any gap.", "As is usual, this G₀W₀ takes only the self-energy's diagonal, and linearises the quasiparticle equation. The weights Z are from the runs without the basis correction.", "The DFT code gives the quasiparticle levels and their correction for the basis, and our own scripts extrapolate them in k-points and interpolate them onto a denser mesh of k-points."]}, "run_times": {"this_property": ["G₀W₀@HSE06 quasiparticle energies with their ground state (8 atoms, 32 k-points, 619 bands, 100 eV screening cutoff): 44 s on 16 vCPUs (AMD EPYC).", "G₀W₀@HSE06 quasiparticle energies with their ground state (8 atoms, 4×4×4 k-mesh, 619 bands, 100 eV screening cutoff): 65 s on 60 vCPUs (Intel Xeon).", "r²SCAN+rVV10 single point with band energies (8 atoms, 200 k-points, bands at 6 k-points): 27 s on 4 vCPUs (Intel Xeon).", "G₀W₀@HSE06 quasiparticle energies without the basis correction, with their ground state (8 atoms, 4×4×4 k-mesh, 619 bands, 100 eV screening cutoff): 16 min on 4 vCPUs (Intel Xeon).", "G₀W₀@HSE06 quasiparticle energies with the basis correction, with their ground state (8 atoms, 4×4×4 k-mesh, 383 bands, 100 eV screening cutoff): 11 min on 4 vCPUs (Intel Xeon).", "r²SCAN single point, 2 runs (8 atoms): 10 s (45 k-points) and 53 s (400 k-points) on 4 vCPUs (AMD EPYC).", "r²SCAN single point with band energies, 2 runs (8 atoms, 200 k-points): 23 s (bands at 161 k-points) and 35 s (bands at 504 k-points) on 16 vCPUs (AMD EPYC).", "r²SCAN single point with band energies (8 atoms, 200 k-points, bands at 12 k-points): 30 s on 4 vCPUs (AMD EPYC).", "Together these used 3.5 vCPU-hours."]}}